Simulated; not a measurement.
{"formula": "GdAl", "space_group": "Pm-3m", "property": "Mössbauer parameters", "of": {"nucleus": "155Gd"}, "method": {"name": "r²SCAN", "program": "dft", "known_error": "In our tests its isomer shifts missed 17 measured ones by 0.02 mm/s on average, of a range of 0.7."}, "notes": ["The parameters are for atoms at rest. Velocities are for the γ ray of 86.5 keV. The coupling is eQVzz, for the ground level's tabulated quadrupole moment Q of +1270 mb (Stone, IAEA, INDC(NDS)-0833, 2021).", "The isomer shift is against a source in SmPd₃, from the density at the nucleus by a straight line that is fitted to the measured shifts of 17 sites. Thirteen of those sites are in closely related silicides, and none is in an oxide. In our tests on three metals, Vzz was 0.4 to 1.6 times the measured one.", "Spin–orbit coupling is left out, which can move the gradients at and beside Gd. In our tests it moved some heavy elements' by next to nothing, and Bi's in Bi₂Se₃ by over half.", "The gradients are those of the magnetic state, whose order, uneven filling of the orbitals or slight distortion can give a site a gradient or an asymmetry that the structure's symmetry forbids.", "The remaining notes are on the crystal's structure and ground state.", "A real form can lie above another if it is made at high pressure or temperature. DFT can also misrank two forms, as r²SCAN puts rutile above anatase, and hcp Co above bcc.", "r²SCAN can choose the wrong magnetic order in a metal."], "caution": "The crystal's structure or ground state is in some doubt; see the notes after the results.", "structure": {"cell": {"a": 3.634}, "sites": [["Gd", "1a", 0, 0, 0], ["Al", "1b", 0.5, 0.5, 0.5]], "relaxed_in": "r²SCAN", "starting_structure": "a calculated one from the Materials Project"}, "values": {"sites": {"Gd": {"isomer_shift_mm_per_s": 0.36, "quadrupole_coupling_mm_per_s": -0.28, "Vzz_1e21_V_per_m2": -0.64, "asymmetry": 0, "Vzz_axis": "along ⟨100⟩"}}}, "ground_state": {"method": "r²SCAN", "program": "dft", "energy_above_hull_meV_per_atom": 71, "magnetic_order": "antiferromagnetic"}, "notes_on_the_results": {"notes": ["No hyperfine field is given, since in our tests at Eu and Gd its contact part was 3 to 8 times the whole measured field.", "The structure's symmetry would allow no gradient at Gd, but the magnetic order, or a distortion too slight to be shown, breaks that symmetry.", "The remaining notes are on the crystal's structure and ground state.", "Another structure of this formula, in space group Cmcm, lies 49 meV per atom below the crystal.", "In its magnetic order, a distortion strains the crystal by up to 1.6%, which is averaged out in the structure that is given."]}, "run_times": {"this_property": ["r²SCAN single point with electric field gradients, 2 runs (4 atoms, spin-polarised): 23 s (4,046 k-points) and 42 s (10,240 k-points) on 16 vCPUs (AMD EPYC)."]}}